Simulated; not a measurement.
{"formula": "Ti2AuIn", "space_group": "Pmmn", "property": "Bader charges", "method": {"name": "r²SCAN, with Bader's analysis of the density", "program": "our DFT code", "known_error": "In our tests on over 100 crystals, our DFT code's and VASP's mean charges of an element differed by 0.01 e in the median, and by about 0.3 e at most, in perchlorates, where our DFT code's match a calculation with all the electrons."}, "notes": ["A Bader charge is not an oxidation state: in a salt it's usually smaller, and in an alloy it also counts how the atoms share the space.", "Our own script averages the atoms' charges, and gives any maximum of the density on a bond between two like atoms of a non-metal or metalloid to those atoms.", "Electrons between the atoms, as in an electride, count as an atom's unless the density has a maximum there.", "The values leave out spin–orbit coupling.", "The remaining notes are on the crystal's structure and ground state.", "r²SCAN can give a metal moments that are too large, or that the real one lacks, and can choose the wrong order."], "structure": {"origin_choice": 2, "cell": {"a": 4.688, "b": 5.975, "c": 5.143}, "sites": [["Ti", "4e", 0.25, 0.5013, 0.1553], ["Au", "2a", 0.25, 0.25, 0.6683], ["In", "2b", 0.25, 0.75, 0.6555]], "relaxed_in": "r²SCAN", "starting_structure": "a calculated one from the Open Quantum Materials Database"}, "values": {"mean_charges_e": {"Ti": 1.06, "Au": -1.67, "In": -0.46}, "mean_basin_volumes_Å3": {"Ti": 12.6, "Au": 25.4, "In": 21.5}}, "ground_state": {"method": "r²SCAN", "program": "our DFT code", "energy_above_hull_meV_per_atom": 0, "magnetic_order": "antiferromagnetic"}, "run_times": {"this_property": ["Our DFT code, r²SCAN single point with Bader charges (16 atoms, 336 k-points, spin-polarised): 76 s on 16 vCPUs (Intel Xeon)."]}}